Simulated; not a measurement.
{"formula": "Ag2ScTe3", "space_group": "C2/m", "property": "relaxed structure and formation energy", "method": {"name": "r²SCAN+rVV10", "program": "dft"}, "notes": ["The values with spin–orbit coupling rest on a further run, with no atom moved. All the others leave it out.", "The hull is built from a list of measured and predicted phases of these elements, in the same method. Most of those were relaxed by a learned potential and then loosely by DFT, which in a few left the potential's cell as it was.", "In our tests the cohesive energies of 22 transition metals missed by 0.4 eV per atom on average, and a compound carries its elements' errors in proportion.", "The states at the Fermi level are averaged over about 0.1 eV.", "A label such as Ag1 counts that element's sites, in the structure's order.", "The formation energy is relative to fcc Ag, hcp Sc (ferromagnetic in r²SCAN+rVV10, unlike the real metal; the moments lower that metal by about 40 meV per Sc atom) and trigonal Te.", "Our list of phases has no other structure of this formula, so none was compared."], "values": {"formation_energy_eV_per_atom": -0.588, "energy_above_hull_meV_per_atom": 54, "cohesive_energy_eV_per_atom": 3.6, "band_gap_eV": 0.0, "states_at_fermi_level_per_eV_per_atom": 0.4, "unenhanced_sommerfeld_coefficient_mJ_per_K2_per_mol_of_atoms": 0.94, "density_g_per_cm3": 6.5, "volume_Å3_per_atom": 27.41, "magnetic_order": "none", "formation_energy_with_spin_orbit_eV_per_atom": -0.588, "band_gap_with_spin_orbit_eV": 0.0, "states_at_fermi_level_with_spin_orbit_per_eV_per_atom": 0.37, "dimensions_of_bonding": 3, "is_polar": false, "nearest_neighbours_Å": {"Ag–Te": 2.73, "Sc–Te": 2.88}, "neighbours": {"Ag1": "4 Te (2 at 2.74, 1 at 2.79 and 1 at 2.83 Å), 1 Ag at 2.85 Å and 2 Sc at 3.29 Å [AgTe₄ tetrahedron, angles 96 to 119°]", "Ag2": "4 Te (1 at 2.73, 1 at 2.79 and 2 at 2.91 Å), 2 Ag at 2.86 Å and 1 Sc at 3.12 Å [AgTe₄, with angles of 89, 101 and 120°]", "Sc": "6 Te at 2.88 to 3.04 Å and 3 Ag (1 at 3.12 and 2 at 3.29 Å) [ScTe₆ octahedron, angles 75 to 105°]", "Te1": "2 Ag at 2.79 and 2.83 Å and 2 Sc at 2.88 Å", "Te2": "3 Ag (1 at 2.79 and 2 at 2.91 Å) and 3 Sc (2 at 3.02 and 1 at 3.04 Å)", "Te3": "3 Ag (1 at 2.73 and 2 at 2.74 Å) and 1 Sc at 2.95 Å"}, "lowest_mixture_of_other_formulas": [{"formula": "Ag2Te", "space_group": "P2_1/c", "share_of_atoms": 0.5, "formation_energy_eV_per_atom": -0.081, "structure_is_from": "the Materials Project"}, {"formula": "Sc2Te3", "space_group": "Fddd", "share_of_atoms": 0.417, "formation_energy_eV_per_atom": -1.442, "structure_is_from": "the Materials Project"}, {"formula": "Te", "share_of_atoms": 0.083}], "energy_above_that_mixture_meV_per_atom": 54}, "structure": {"cell": {"a": 21.34, "b": 4.077, "c": 7.571, "beta": 92.98}, "sites": [["Ag", "4i", 0.0381, 0, 0.1602], ["Ag", "4i", 0.2942, 0, 0.5519], ["Sc", "4i", 0.3484, 0, 0.9426], ["Te", "4i", 0.0942, 0, 0.835], ["Te", "4i", 0.2448, 0, 0.2031], ["Te", "4i", 0.4209, 0, 0.6212]], "relaxed_in": "r²SCAN+rVV10", "before_relaxation": {"source": "a guess, made by putting other elements into a known structure and scaling its cell", "space_group": "C2/m", "cell": {"a": 21.484, "b": 4.156, "c": 7.675, "beta": 98.36}, "sites": [["Ag", "4i", 0.0466, 0, 0.1477], ["Ag", "4i", 0.288, 0, 0.5782], ["Sc", "4i", 0.3487, 0, 0.9547], ["Te", "4i", 0.0795, 0, 0.8225], ["Te", "4i", 0.2513, 0, 0.225], ["Te", "4i", 0.4147, 0, 0.6388]]}}, "notes_on_the_results": {"notes": ["DFT reaches this structure both by itself and after a learned potential has taken the relaxation's first steps. No distortion of lower symmetry was looked for, except any that an order of spins or orbitals brings, so the crystal may be unstable against one.", "Through its 4 Te, Ag1 shares edges with 1 Ag and 2 Sc, and corners with 4 Ag (Ag–Te–Ag 96 to 113°) and 2 Sc. Through its 4 Te, Ag2 shares a face with 1 Sc, edges with 2 Ag, and corners with 4 Ag (Ag–Te–Ag 89 to 113°) and 7 Sc. Through its 6 Te, Sc shares a face with 1 Ag, edges with 2 Ag and 4 Sc, and corners with 9 Ag.", "No lower state came from starting with parallel spins."], "on_the_method": {"known_error": "On compounds with a large volume per atom in our tests, it missed measured formation enthalpies by 0.06 eV per atom and volumes by 1.7% on average. Its competing phases and elements may have used any of our builds. Put on one zero, their energies agreed within 0.13 meV per atom in nine of ten, but about one magnetic run in fifty ended in another state."}}, "run_times": {"relaxation_and_ground_state": ["The learned potential PET-MAD, first guess at the structure, which DFT may not use (12 atoms): 13 s on 4 vCPUs (AMD EPYC).", "r²SCAN+rVV10 single point, 2 runs (12 atoms, 36 k-points, spin-polarised): 18 to 35 s each on 4 vCPUs.", "r²SCAN+rVV10 single point, 4 runs (12 atoms): from 7 s (135 k-points, light settings) to 12 s (135 k-points, spin-polarised, light settings) on 16 vCPUs (AMD EPYC), summing to 43 s.", "r²SCAN+rVV10 relaxation, 3 runs (12 atoms): from 9 s (60 k-points, 5 steps) to 23 s (288 k-points, 5 steps) on 16 vCPUs (AMD EPYC), summing to 44 s.", "r²SCAN+rVV10 single point with band energies (12 atoms, 144 k-points, bands at 225 k-points): 25 s on 16 vCPUs (AMD EPYC).", "r²SCAN+rVV10 single point with density of states (12 atoms, 64 k-points, 512-point k-mesh for the density of states): 15 s on 16 vCPUs (AMD EPYC).", "r²SCAN+rVV10+SOC single point with density of states (12 atoms, 64 k-points, 512-point k-mesh for the density of states): 36 s on 16 vCPUs (AMD EPYC).", "Together these used 48 vCPU-minutes."]}}